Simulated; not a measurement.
{"formula": "C17H13ClO2", "space_group": "P2_1", "property": "electric field gradients and quadrupole couplings", "method": {"name": "r²SCAN+rVV10", "program": "dft", "known_error": "In our tests on 74 crystals, 83 quadrupole couplings of various elements lay typically 10% from the measured ones, and within 25% four times in five, though small ones can be far off."}, "notes": ["The gradients are for atoms at rest. Vzz is the tensor's principal value of largest size. A coupling is the size of eQVzz/h, for the isotope's tabulated quadrupole moment Q (Stone, IAEA, INDC(NDS)-0833, 2021). A site's number counts its element's sites in the structure's order.", "Our tests had no ²H. Where water or a CH₃, NH₃ or NH₄ group turns, a measured coupling is an average, and can be far smaller.", "The remaining notes are on the crystal's structure and ground state.", "In a crystal of molecules, the gap in r²SCAN+rVV10 was typically 35 to 45% narrower than by G₀W₀ in our tests."], "caution": "Some of these results are doubtful; see the notes after them.", "values": {"sites": {"C1": {"Vzz_1e21_V_per_m2": 2.58, "asymmetry": 0.29}, "C2": {"Vzz_1e21_V_per_m2": 3.02, "asymmetry": 0.08}, "C3": {"Vzz_1e21_V_per_m2": -3.57, "asymmetry": 0.97}, "C4": {"Vzz_1e21_V_per_m2": 3.59, "asymmetry": 0.24}, "C5": {"Vzz_1e21_V_per_m2": 2.64, "asymmetry": 0.3}, "C6": {"Vzz_1e21_V_per_m2": 3.02, "asymmetry": 0.1}, "C7": {"Vzz_1e21_V_per_m2": 2.63, "asymmetry": 0.65}, "C8": {"Vzz_1e21_V_per_m2": 2.56, "asymmetry": 0.42}, "C9": {"Vzz_1e21_V_per_m2": 3.65, "asymmetry": 0.3}, "C10": {"Vzz_1e21_V_per_m2": 2.7, "asymmetry": 0.25}, "C11": {"Vzz_1e21_V_per_m2": 3.05, "asymmetry": 0.06}, "C12": {"Vzz_1e21_V_per_m2": 2.84, "asymmetry": 0.03}, "C13": {"Vzz_1e21_V_per_m2": 2.79, "asymmetry": 0.18}, "C14": {"Vzz_1e21_V_per_m2": 2.62, "asymmetry": 0.3}, "C15": {"Vzz_1e21_V_per_m2": -3.63, "asymmetry": 0.78}, "C16": {"Vzz_1e21_V_per_m2": 2.89, "asymmetry": 0.17}, "C17": {"Vzz_1e21_V_per_m2": 2.55, "asymmetry": 0.22}, "H1": {"Vzz_1e21_V_per_m2": 2.85, "asymmetry": 0.06, "isotope": "2H", "quadrupole_coupling_size_MHz": 0.197, "highest_NQR_line_MHz": 0.151}, "H2": {"Vzz_1e21_V_per_m2": 2.85, "asymmetry": 0.04, "isotope": "2H", "quadrupole_coupling_size_MHz": 0.197, "highest_NQR_line_MHz": 0.15}, "H3": {"Vzz_1e21_V_per_m2": 2.58, "asymmetry": 0.05, "isotope": "2H", "quadrupole_coupling_size_MHz": 0.178, "highest_NQR_line_MHz": 0.136}, "H4": {"Vzz_1e21_V_per_m2": 2.64, "asymmetry": 0.02, "isotope": "2H", "quadrupole_coupling_size_MHz": 0.183, "highest_NQR_line_MHz": 0.138}, "H5": {"Vzz_1e21_V_per_m2": 2.8, "asymmetry": 0.06, "isotope": "2H", "quadrupole_coupling_size_MHz": 0.193, "highest_NQR_line_MHz": 0.148}, "H6": {"Vzz_1e21_V_per_m2": 2.84, "asymmetry": 0.06, "isotope": "2H", "quadrupole_coupling_size_MHz": 0.196, "highest_NQR_line_MHz": 0.15}, "H7": {"Vzz_1e21_V_per_m2": 2.9, "asymmetry": 0.05, "isotope": "2H", "quadrupole_coupling_size_MHz": 0.2, "highest_NQR_line_MHz": 0.153}, "H8": {"Vzz_1e21_V_per_m2": 2.83, "asymmetry": 0.07, "isotope": "2H", "quadrupole_coupling_size_MHz": 0.196, "highest_NQR_line_MHz": 0.15}, "H9": {"Vzz_1e21_V_per_m2": 2.7, "asymmetry": 0.04, "isotope": "2H", "quadrupole_coupling_size_MHz": 0.187, "highest_NQR_line_MHz": 0.142}, "H10": {"Vzz_1e21_V_per_m2": 2.86, "asymmetry": 0.07, "isotope": "2H", "quadrupole_coupling_size_MHz": 0.197, "highest_NQR_line_MHz": 0.151}, "H11": {"Vzz_1e21_V_per_m2": 2.92, "asymmetry": 0.06, "isotope": "2H", "quadrupole_coupling_size_MHz": 0.202, "highest_NQR_line_MHz": 0.154}, "H12": {"Vzz_1e21_V_per_m2": 2.86, "asymmetry": 0.07, "isotope": "2H", "quadrupole_coupling_size_MHz": 0.198, "highest_NQR_line_MHz": 0.151}, "H13": {"Vzz_1e21_V_per_m2": 2.88, "asymmetry": 0.06, "isotope": "2H", "quadrupole_coupling_size_MHz": 0.199, "highest_NQR_line_MHz": 0.152}, "O1": {"Vzz_1e21_V_per_m2": -19.2, "asymmetry": 0.87, "isotope": "17O", "quadrupole_coupling_size_MHz": 11.9, "highest_NQR_line_MHz": 3.2}, "O2": {"Vzz_1e21_V_per_m2": -18.8, "asymmetry": 0.76, "isotope": "17O", "quadrupole_coupling_size_MHz": 11.6, "highest_NQR_line_MHz": 3.19}, "Cl": {"Vzz_1e21_V_per_m2": 34.1, "asymmetry": 0.09, "Vzz_axis": "towards a neighbouring C", "isotope": "35Cl", "quadrupole_coupling_size_MHz": 67.5, "highest_NQR_line_MHz": 33.8}}}, "structure": {"cell": {"a": 7.858, "b": 5.216, "c": 16.07, "beta": 98.08}, "sites": [["C", "2a", -0.0051, -0.0132, 0.3644], ["C", "2a", 0.0473, 0.8169, 0.4302], ["C", "2a", 0.0606, 0.3289, 0.2646], ["C", "2a", 0.0851, 0.5376, 0.8242], ["C", "2a", 0.1155, 0.1606, 0.34], ["C", "2a", 0.1337, 0.7596, 0.9655], ["C", "2a", 0.1812, 0.4959, 0.6808], ["C", "2a", 0.167, 0.5559, 0.9143], ["C", "2a", 0.1962, 0.6537, 0.7596], ["C", "2a", 0.2126, 0.7725, 0.0485], ["C", "2a", 0.2145, 0.8232, 0.4718], ["C", "2a", 0.2804, 0.3636, 0.9471], ["C", "2a", 0.2823, 0.1679, 0.3822], ["C", "2a", 0.3178, 0.3827, 0.6559], ["C", "2a", 0.325, 0.5789, 0.0793], ["C", "2a", 0.3321, 0, 0.4485], ["C", "2a", 0.3609, 0.3739, 0.0296], ["H", "2a", 0.0425, 0.1775, 0.5512], ["H", "2a", 0.0435, 0.9075, 0.941], ["H", "2a", 0.0575, 0.3361, 0.8082], ["H", "2a", 0.1388, 0.5012, 0.2636], ["H", "2a", 0.1879, 0.931, 0.0887], ["H", "2a", 0.2524, 0.6912, 0.5232], ["H", "2a", 0.3078, 0.2655, 0.5997], ["H", "2a", 0.3048, 0.2023, 0.9079], ["H", "2a", 0.3292, 0.688, 0.7866], ["H", "2a", 0.3733, 0.3048, 0.3629], ["H", "2a", 0.4442, 0.4051, 0.6917], ["H", "2a", 0.4489, 0.2242, 0.0549], ["H", "2a", 0.4623, 0.0057, 0.4815], ["O", "2a", 0.0698, 0.1859, 0.1895], ["O", "2a", 0.1139, 0.8968, 0.7405], ["Cl", "2a", 0.4259, 0.5959, 0.1829]], "relaxed_in": "r²SCAN+rVV10", "starting_structure": "a measured one from the Crystallography Open Database"}, "ground_state": {"method": "r²SCAN+rVV10", "program": "dft", "energy_above_hull_meV_per_atom": 239, "magnetic_order": "none"}, "notes_on_the_results": {"notes": ["Among the atoms of Cl, Vzz lies along 2 different directions.", "By Löwdin's projections, Cl's p orbital along the axis of Vzz holds 1.28 electrons, and the two across it 1.94 each on average. These counts move charge from anions to cations, so they compare only between sites with like neighbours, and to about 0.03 electron. In our tests such counts followed large changes of a gradient, but not always those of about 10%.", "Where the asymmetry is near 1, Vzz's sign and axis say little.", "The remaining notes are on the crystal's structure and ground state.", "Its volume ends 5% smaller than in the measured structure from which it began. The calculation leaves out thermal and zero-point expansion."]}, "run_times": {"this_property": ["r²SCAN+rVV10 single point with electric field gradients (66 atoms, 60 k-points): 53 s on 16 vCPUs (Intel Xeon).", "r²SCAN+rVV10 single point (66 atoms, 60 k-points): 53 s on 16 vCPUs (AMD EPYC).", "Together these used 28 vCPU-minutes."]}}